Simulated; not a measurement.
{"formula": "ScCo2Sb", "space_group": "Fm-3m", "property": "magnetic ground state among collinear orders", "method": {"name": "r²SCAN", "program": "dft", "known_error": "On metals of V to Ni other than oxides and halides in our tests, it told rightly whether a magnet has a net moment or is an antiferromagnet in 82 of 96, made strong magnets' net moments 14% too large on average, and gave moments to 13 of 22 that have no magnetic order. Its competing phases and elements may have used any of our builds. Put on one zero, their energies agreed within 0.13 meV per atom in nine of ten, but about one magnetic run in fifty ended in another state."}, "notes": ["The moments are spins alone, and a site's is that within a sphere whose radius is about 0.4 of its atom's shortest bond.", "The values with spin–orbit coupling rest on a further run, with no atom moved and the spins started along c. All the others leave it out.", "The polarisation is averaged over about 0.1 eV.", "r²SCAN puts the magnetic metals Cr, Fe and Co too low in energy beside many of their compounds, so one that has been made can seem unstable, most of all where that element is among its competing phases.", "r²SCAN can give a metal moments that are too large, or that the real one lacks, and can choose the wrong order."], "caution": "Some of these results are doubtful; see the notes after them.", "values": {"magnetic_order": "ferromagnetic", "kind_of_order_is_decided_in_this_method": true, "net_moment_μB_per_formula_unit": 2.0, "magnetisation_T": 0.39, "site_moments_μB": {"Sc": -0.21, "Co": 1.27, "Sb": 0.04}, "spin_polarisation_at_fermi_level_percent": 100, "whole_band_gap_of_the_insulating_spin_eV": 1.24, "with_spin_orbit": {"sizes_of_spin_moments_μB": {"Sc": 0.21, "Co": 1.27}, "net_spin_moment_μB_per_formula_unit": 2.0}, "without_it_on_the_same_k_points": {"sizes_of_spin_moments_μB": {"Sc": 0.21, "Co": 1.27}, "net_spin_moment_μB_per_formula_unit": 2.0}, "list_of_orders": [{"order": "parallel spins", "energy_meV_per_magnetic_atom": 0}, {"order": "spins opposed in 1/6 of the Co–Co pairs at 3.09 Å and half of the other Co–Co pairs at 5.35 Å", "energy_meV_per_magnetic_atom": 72}, {"order": "spins opposed in 1/3 of the Co–Co pairs at 3.09 Å and all of the other Co–Co pairs at 5.35 Å", "energy_meV_per_magnetic_atom": 146}, {"order": "spins opposed in all of the Co–Co pairs at 3.09 Å and all of the other Co–Co pairs at 5.35 Å (0.6 μB on Co)", "energy_meV_per_magnetic_atom": 417}]}, "structure": {"cell": {"a": 6.182}, "sites": [["Sc", "4a", 0, 0, 0], ["Co", "8c", 0.25, 0.25, 0.25], ["Sb", "4b", 0.5, 0.5, 0.5]], "relaxed_in": "r²SCAN", "starting_structure": "a calculated one from the Alexandria database"}, "ground_state": {"method": "r²SCAN", "program": "dft", "energy_above_hull_meV_per_atom": 144}, "notes_on_the_results": {"notes": ["By their coarse meshes of k-points, the list's energies can be several meV off.", "This is the lowest state found from eight collinear starts. The list's distances and energies, per Co, are from rougher runs with fewer k-points, on the structure relaxed from parallel spins. With the two compared states relaxed and with the full k-points, the best other state of short period (spins opposed in 1/3 of the Co–Co pairs at 3.09 Å and all of other Co–Co at 5.35 Å) lies 146 meV per Co higher. An order that turns over less often, as with two layers up and two down, or unevenly, as with one spin in four, lies closer to parallel spins, at +72 meV per Co in the rougher runs, but isn't counted as the best other state. The list leaves out further states, from +184 up.", "It is a half-metal, with its gap in the minority spin."]}}